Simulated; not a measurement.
{"property": "core-level binding energies and their shifts (XPS)", "surface": "bare anatase TiO₂(101)", "species": "SiH3(NSi2H6) (trisilylamine), adsorbed whole. 1 of its H is bonded to 1 Ti of the surface.", "structure_from": "r²SCAN+rVV10 in our DFT code relaxed it, after a search with a learned potential. It's the lowest structure found in which the adsorbate stays whole, but the search also met a lower product of a reaction. In that functional it lies at -0.92 eV from the clean slab and the free adsorbate.", "series": ["Core levels after adsorption of the monoaminosilanes on bare anatase TiO₂(101), changing the amino group", "Core levels after adsorption of SiH3(NSi2H6) on bare oxides, changing the oxide"], "slab": "The slab was cut from the bulk crystal, with 4 corrugated layers, of which the lowest is held. Its back is bare and relaxed. Here its cell has 96 O, 48 Ti, 3 Si, 9 H and N in all, on 1.16 nm², which makes 0.86 of the added species per nm².", "definition": "A binding energy is the energy that takes one electron out of that atom's core shell, with the other electrons relaxed and the nuclei held, as in the main line of an X-ray photoelectron spectrum (XPS). It counts from the clean face's vacuum level, with the substrate's own lines held where they are on the clean face, as spectra are aligned in practice. A measured spectrum counts from the sample's Fermi level, and so lies several eV lower, so it's the distances between the lines here, the substrate's included, that compare with one. A shift is this line less the other, so that a positive one is a higher binding energy. Its initial-state part is the change in the depth of the shell's Kohn–Sham level without a hole, and its final-state part is the rest, which is negative where the hole is better screened. Satellites, multiplets and vibrations are left out.", "method": "Plane-wave PAW DFT in VASP 6.6.1, in r²SCAN, HSE06 and PBEsol, all on that one structure, with a cutoff of 450 eV, real-space projectors, Gaussian smearing of 0.05 eV, the Γ point, and the Coulomb kernel cut off across the vacuum. The PAW files are O, Ti_sv, Si_GW, H and N_GW. Each energy is the difference of two self-consistent total energies, with and without the hole (ΔSCF). The hole is spherical and has no spin, and the rest of the core is frozen. The runs have no spin. The electron leaves the slab. Our own classical correction turns the thin slab, with a hole in every cell, into a thick solid with one hole. It treats the hole as a charge in a layered dielectric (after Komsa and Pasquarello, Phys. Rev. Lett. 110, 095505, 2013), whose permittivity is the slab's own answer to a field in r²SCAN. With a hole the bands' fillings are held, with few or no empty bands, so VASP's warnings of too few bands and of their order are expected. The energy is minimised until a step gains under 3 meV, or for at most 16 steps (twice, if those still gain over 30), in PBEsol from the ground state's orbitals, and then in each other functional from the last one's. That aims at the state which grows out of the ground state, though where the hole pulls an empty level down, electrons can drift into it. Charges are Bader's, from critic2, and count the hole's own. They're only a rough guide to a shift, since a hole makes its atom's basin swell, and the border between two atoms of one element moves easily. So a species' gain of Bader electrons overstates what the hole draws from the slab, most of all where its atom is bonded to the surface. A bond here is a distance within about 0.4 Å of the sum of two covalent radii.", "scale": "The calculation gives only differences, so each functional is made to match one measured line of each element, which no shift depends on: Si 2p3/2 at 107.1 eV in SiH4 gas (our estimate from the 107.3 eV that Ozaki et al., 2016 give for Si 2p, which we take for the doublet's centre); N 1s at 405.52 eV in NH3 gas (as given by Jana and Herbert, 2023); Ti 2p3/2 at 453.8 eV from the Fermi level in titanium (as given by the X-Ray Data Booklet), with HSE06 made to match r²SCAN on TiCl4 gas instead; O 1s at 539.9 eV in H2O gas (as given by Ozaki et al., 2016). ", "known_errors": "Our lab check was on OH, water and small molecules on oxides, half of them on TiO₂. r²SCAN missed 14 measured shifts between two lines of one element in one sample by 0.30 eV on average, or 11% of their mean size (HSE06 by 0.31 eV and PBEsol by 0.29 eV), and by 1.1 at most, and had the right sign in 14 of the 14 of 0.2 eV or more. It missed 4 distances between lines of unlike elements by 0.34 eV on average, or 0.16% (HSE06 by 0.26 eV and PBEsol by 0.53 eV), and by 0.5 at most. That met our own marks. It had no case like this one, with such a species on this sort of substrate, so these values' errors may be larger. A transition metal's own line in a compound is less sure: r²SCAN missed 6 measured shifts of Ti, Cr, Fe and Co between gases by 0.45 eV on average, or 18% (HSE06 by 0.30 eV). The scale of Ti is set in a metallic crystal, and carries over to other materials less well. On such scales r²SCAN's binding energies of gases were off from measurements by -0.1 to +0.1 eV for Sn, -1.2 to -0.3 eV for Ti, -1.1 to -0.3 eV for Cr, +0.3 to +0.4 eV for Fe and +0.2 to +0.9 eV for Co (at most 0.3%), and no other element was tested. A distance between such a line and another element's has that error too, and shifts between like compounds should be surer. On the molecules by which we chose the PAW files, r²SCAN's shifts differed on average from those of all-electron PySCF, whose whole core relaxes, by 0.18 eV for Si (7%; 6 molecules; 0.11 eV in the final-state part alone), 0.04 eV for N (1%; 8 molecules; 0.02 eV in the final-state part alone), 0.09 eV for Ti (3%; 3 molecules; 0.10 eV in the final-state part alone) and 0.03 eV for O (2%; 8 molecules; 0.05 eV in the final-state part alone). In tests on a few insulators and semiconductors, a line moved by 0.03 eV on average and 0.16 at most with the holes twice as far apart, at the same coverage (21 holes, in PBEsol); by 0.03 eV on average and 0.10 at most with a thicker slab (9 holes, in PBEsol); by 0.01 eV on average and 0.08 at most with a finer k-mesh (15 holes, in PBEsol); by 0.03 eV on average and 0.13 at most with a cutoff of 600 eV and exact projectors (9 holes, in r²SCAN). Between our thin slabs of one compound, the distance of the substrate's own lines from each other varies by up to about 0.4 eV (0.7 in SrTiO₃). No shift of a surface species from a free molecule was checked against measurements, and such a one also has the error of the face's vacuum level. The lines are for this coverage, and include the field of the species in the other cells. In three PBEsol tests outside metals, a quarter of the coverage moved a line by 0.14 to 0.37 eV, or 14 to 27% of the species' change to the vacuum level. A line also depends on its structure: bonds 0.02 Å shorter moved one molecule's Hf 4f by 0.22 eV.", "substrate": {"about": "Its own lines are of a hole on one atom near the clean slab's middle, which is only 6 Å under its outermost atoms, moved by their initial-state shifts to the mean of that element's atoms there.", "binding_energy_eV": {"Ti 2p3/2": {"r²SCAN": 463.4, "HSE06": 463.7, "PBEsol": 462.98}, "O 1s": {"r²SCAN": 535.58, "HSE06": 535.64, "PBEsol": 535.67}}, "electronic_permittivity_in_the_slab's_middle_in_r²SCAN": 5.3, "change_of_the_vacuum_level_from_the_clean_face's_in_r²SCAN_eV": -0.5}, "lines": [{"line": "Si 2p3/2", "atom": "Si1", "which_is": "Si in SiH3(NSi2H6), bonded to 3 H and N", "atoms_like_it_with_itself": 3, "bond_lengths_ang": {"H": [1.47, 1.48, 1.5], "N": [1.73]}, "height_over_the_clean_face's_outermost_heavy_atom_ang": 2.5, "binding_energy_eV": {"r²SCAN": 106.84, "HSE06": 106.92, "PBEsol": 106.72}, "shifts": [{"from": "free SiH3(NSi2H6)'s Si bonded to 3 H and N", "eV": {"r²SCAN": -0.32, "HSE06": -0.24, "PBEsol": -0.39}, "initial-state_part_in_r²SCAN_eV": 0.9, "final-state_part_in_r²SCAN_eV": -1.22}], "in_r²SCAN": {"bader_charge_without_and_with_the_hole_e": [2.74, 2.12], "species'_gain_of_bader_electrons_with_the_hole": 0.12, "range_of_the_like_atoms'_initial-state_shifts_from_this_one_eV": [-0.29, 0.0], "correction_for_the_hole's_images_already_included_eV": 3.69}}, {"line": "N 1s", "atom": "N2", "which_is": "N in SiH3(NSi2H6), bonded to 3 Si", "atoms_like_it_with_itself": 1, "bond_lengths_ang": {"Si": [1.73, 1.73, 1.75]}, "height_over_the_clean_face's_outermost_heavy_atom_ang": 2.4, "binding_energy_eV": {"r²SCAN": 403.55, "HSE06": 403.62, "PBEsol": 403.62}, "shifts": [{"from": "free SiH3(NSi2H6)'s N bonded to 3 Si", "eV": {"r²SCAN": -0.32, "HSE06": -0.26, "PBEsol": -0.39}, "initial-state_part_in_r²SCAN_eV": 0.85, "final-state_part_in_r²SCAN_eV": -1.17}], "in_r²SCAN": {"bader_charge_without_and_with_the_hole_e": [-2.29, -1.72], "species'_gain_of_bader_electrons_with_the_hole": 0.11, "correction_for_the_hole's_images_already_included_eV": 3.69}}, {"line": "Ti 2p3/2", "atom": "Ti3", "which_is": "surface Ti bonded to 5 O and H", "atoms_like_it_with_itself": 1, "bond_lengths_ang": {"O": [1.79, 1.84, 1.96, 1.97, 2.03], "H": [2.2]}, "height_over_the_clean_face's_outermost_heavy_atom_ang": -0.9, "doubt": "Its energy was slow to settle, probably as electrons drifted into a level that the hole pulls down. So every functional's value may include some or all of that transfer, and a measured line may be split, or lie higher. ", "binding_energy_eV": {"r²SCAN": 463.24, "HSE06": 463.49, "PBEsol": 462.82}, "shifts": [{"from": "the substrate's own line", "eV": {"r²SCAN": -0.15, "HSE06": -0.21, "PBEsol": -0.16}, "initial-state_part_in_r²SCAN_eV": -0.33, "final-state_part_in_r²SCAN_eV": 0.18}], "in_r²SCAN": {"bader_charge_without_and_with_the_hole_e": [2.26, 2.05], "correction_for_the_hole's_images_already_included_eV": 3.18}}], "agreement_of_the_functionals": {"shifts_whose_sign_they_agree_on": 3, "shifts_whose_sign_they_disagree_on": 0, "their_mean_span": "0.11 eV, or 43% of the shifts' mean size"}, "clean_face's_top_atoms'_binding_energies_in_r²SCAN_eV": ["Ti bonded to 5 O, 0.9 Å deep: 463.26", "Ti bonded to 6 O, 1.4 Å deep: 463.46"], "structure": {"about": "In Å, with z along the outward normal. The atoms with lines are numbered, and the rest of the species and the slab's nearest atoms follow.", "cell_ang": [[11.325, 0.0, 0.0], [0.0, 10.247, 0.0], [0.0, 0.0, 27.0]], "atoms": ["Si1 0.00 0.00 0.00", "N2 -1.50 0.87 -0.06", "Ti3 -3.38 0.02 -3.34", "Si -2.98 -0.03 -0.01", "H -2.85 -1.12 0.99", "H -3.25 -0.78 -1.29", "H -4.13 0.84 0.26", "Si -1.52 2.61 -0.02", "H -2.76 3.04 0.66", "H -0.33 3.06 0.75", "H -1.47 3.31 -1.33", "H 0.28 -0.76 -1.27", "H 1.13 0.91 0.25", "H -0.09 -1.07 1.02", "O -3.40 0.98 -4.85", "O -3.36 1.65 -2.48", "O -1.48 -0.46 -3.21", "O -5.27 -0.48 -3.14", "O -3.37 -1.93 -3.90", "Ti 0.41 0.02 -3.34", "O -1.48 3.20 -3.94", "O 0.39 1.65 -2.48", "Ti -1.48 -5.10 -3.34", "O 2.30 -0.48 -3.14", "Ti -3.37 2.81 -3.91", "O 0.41 -1.93 -3.90", "O 0.40 -5.60 -3.14", "O -3.37 -5.60 -3.13", "Ti -5.26 -2.32 -3.90", "Ti -1.48 -2.32 -3.91", "Ti 0.40 2.81 -3.91", "O -1.48 -3.48 -2.48", "O -5.26 -3.49 -2.49"]}, "run_times": ["the ground state of a slab in VASP, in PBEsol and then r²SCAN and then HSE06, with its answer to a field (157 atoms): 3,972 s on 16 vCPUs (Intel Xeon).", "a core hole of a slab in VASP, in PBEsol and then r²SCAN and then HSE06, 3 runs (157 atoms): 1,945 to 2,846 s each on 16 vCPUs (AMD EPYC, Intel Xeon)."]}